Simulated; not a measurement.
{"material": "amorphous Hf₅₁Al₃₄Si₁₅ oxide", "nominal_atomic_percent": {"Al": 12.01, "Hf": 18.02, "O": 64.66, "Si": 5.3}, "how_its_cells_were_made": "The learned potential PET-MAD-S 1.6 cooled 6 melts of about 100 atoms (starting temperature 3900 to 4400 K) at 86 to 96 K/ps, with its pressure corrected to DFT's, to 45% of their starting temperature, and then to 300 K in a few ps. VASP, in r²SCAN+rVV10 without spin, then relaxed each glass's atoms and volume at 0 K. Springs kept the hot anions from pairing. So fast a quench leaves more disorder than a real glass has, and the composition may really crystallise or unmix.", "cell": "Number 1 of 6. One cell's values scatter about the glass's.", "atoms_in_the_cell": {"Al": 12, "Hf": 18, "O": 64, "Si": 5}, "structure": {"method": "A learned potential's quench, last relaxed in r²SCAN+rVV10 by our DFT code.", "cubic_cell_side_angstrom": 10.5, "positions_angstrom": {"Al": [[4.86, 4.16, 7.35], [5.96, 8.36, 8.34], [4.17, 7.0, 1.59], [0.71, 8.58, 3.8], [6.08, 8.79, 5.85], [1.52, 1.03, 5.69], [7.08, 5.89, 6.62], [5.02, 9.33, 3.29], [3.23, 1.48, 10.24], [2.88, 8.99, 5.47], [8.11, 10.07, 3.83], [2.61, 3.93, 6.01]], "Hf": [[7.51, 3.71, 2.22], [9.86, 5.62, 5.41], [1.84, 6.46, 7.65], [0.44, 2.11, 8.33], [9.7, 1.2, 0.79], [1.84, 5.77, 3.62], [2.45, 0.91, 2.76], [7.53, 9.37, 0.61], [4.2, 3.74, 2.49], [9.06, 4.45, 9.19], [9.32, 7.67, 8.66], [7.65, 2.57, 6.26], [7.02, 6.7, 3.33], [9.79, 6.88, 1.59], [1.07, 9.22, 0.13], [1.51, 4.26, 0.09], [4.71, 1.01, 7.26], [6.42, 2.3, 9.94]], "O": [[5.97, 4.91, 2.95], [4.71, 1.34, 9.32], [6.32, 4.35, 6.42], [3.03, 0.27, 6.44], [3.55, 9.87, 2.63], [10.24, 2.98, 10.36], [5.91, 1.31, 5.64], [3.01, 4.14, 4.26], [0.2, 4.43, 3.86], [2.24, 7.67, 4.22], [5.11, 6.25, 0.31], [10.35, 6.9, 3.8], [4.59, 9.06, 5.0], [2.51, 8.03, 6.85], [2.12, 2.52, 9.45], [10.31, 6.76, 7.07], [5.96, 9.8, 7.29], [7.77, 0.86, 10.4], [5.31, 7.69, 2.73], [9.44, 2.63, 2.41], [1.7, 10.05, 4.52], [6.24, 0.17, 3.3], [0.19, 0.47, 9.59], [1.46, 2.62, 6.59], [3.44, 5.71, 2.44], [7.35, 8.27, 9.38], [0.88, 7.83, 9.17], [7.76, 3.74, 0.09], [3.48, 5.2, 7.03], [1.0, 1.87, 4.1], [1.4, 5.38, 5.8], [8.61, 10.47, 2.17], [6.09, 7.32, 6.89], [7.04, 2.61, 3.93], [8.89, 9.1, 7.24], [9.73, 9.36, 4.63], [8.13, 5.84, 8.01], [4.4, 8.39, 8.99], [9.02, 2.71, 7.97], [3.99, 2.8, 6.71], [3.58, 4.08, 0.54], [0.55, 4.55, 8.7], [5.87, 2.81, 1.42], [8.93, 3.93, 5.72], [3.54, 1.79, 1.38], [2.78, 5.7, 9.48], [0.91, 5.65, 1.51], [4.3, 2.0, 3.72], [0.92, 0.43, 1.55], [5.46, 9.52, 0.6], [8.44, 5.48, 2.43], [9.49, 8.84, 0.05], [3.09, 8.11, 0.74], [5.22, 4.29, 9.07], [2.87, 10.24, 10.09], [7.92, 7.9, 1.97], [8.35, 0.64, 5.43], [7.12, 8.66, 4.45], [9.37, 6.17, 10.24], [0.16, 0.48, 6.72], [1.54, 3.16, 2.01], [6.51, 2.22, 7.92], [7.87, 6.28, 5.12], [0.6, 8.43, 1.99]], "Si": [[4.24, 5.18, 10.01], [0.37, 3.03, 3.14], [4.06, 9.11, 10.37], [9.45, 10.08, 6.11], [5.81, 1.55, 4.06]]}}, "density": {"method": "The volume that VASP's r²SCAN+rVV10 gave after the learned potential's quench.", "known_error": "It was 4% from the measured density (root mean square) in 45 oxide glasses and dense films.", "g_per_cm3": 6.74}, "thermal_conductivity": {"method": "Calculated by the harmonic theory of Allen and Feldman, in r²SCAN+rVV10 without spin, by our plane-wave PAW DFT code. That relaxed the cell's atoms again at its volume, to 0.003 eV/Å, and found its force constants by perturbation theory, at 500 eV and Γ. They were interpolated to 4×4×4 wavevectors, with the long-ranged forces of the Born charges. A mode's diffusivity sums its couplings to the others by the heat flux, and we gave that sum's delta function a Gaussian's standard deviation of 1.3 meV, which is four spacings of the lower half of the modes. The modes have Bose–Einstein statistics, and the structure is frozen at every temperature. Anharmonicity, the long free paths of sound waves, any electrons' heat and a film's interfaces are left out.", "known_error": "It usually reads low, and it failed its check on films. For about 55 bulk oxide glasses at room temperature, it gave a median 0.8 of the measured value, and 0.65 to 1.1 for eight in ten. About a quarter of those were measured as diffusivities, which we multiplied by our own heat capacities. For 19 oxide and nitride films the median was 0.8 too, but that range was 0.5 to 1.6, and it predicted the changes between one laboratory's films no better than assuming none. In–Zn and In–Ga–Zn oxides read 0.45 to 0.75, and no oxide of Hf or Zr could be checked. Other temperatures are nearly unchecked, and the cold values can be much lower still, as Si₃N₄'s was at 100 K.", "at_300_k_w_per_m_k": 0.871, "along_x_y_and_z_at_300_k_w_per_m_k": [0.885, 0.889, 0.839], "by_temperature_w_per_m_k": {"100 K": 0.377, "150 K": 0.557, "200 K": 0.694, "250 K": 0.796, "300 K": 0.871, "400 K": 0.967, "500 K": 1.02, "600 K": 1.06}}, "dielectric_response": {"method": "Perturbation theory in r²SCAN+rVV10 by our DFT code, on a shifted 2×2×2 mesh, with the ions' part from the harmonic modes at Γ. One soft mode can dominate that part in a cell.", "known_error": "These weren't themselves checked against measurements. In 356 oxide cells both constants were a median 2% above those of a method in VASP, whose static constant erred by about 25% against measured oxides. That one was 1.6 to 1.8 times too high for five of nine films with much La or Zr, and only 0.4 to 0.6 of the four highest measured constants, those of Nb₂O₅, SrTa₂O₆, LaLuO₃ and a bismuth borate.", "electronic_dielectric_constant": 3.63, "static_dielectric_constant": 13.1, "mean_born_charges_e": {"Al": 2.97, "Hf": 4.82, "O": -2.18, "Si": 3.39}}, "run_times": ["r²SCAN+rVV10 relaxation, perturbation theory with a field and Allen–Feldman sums in our DFT code (99 atoms): 602 s on 16 vCPUs (AMD EPYC)."]}